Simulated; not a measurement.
{"formula": "KMnPO3F3", "space_group": "P2_1/c", "property": "phonon spectrum", "method": {"name": "harmonic phonons by finite displacements in r²SCAN+U", "program": "The DFT code for the forces and phonopy 4.13 for the interpolation, with our own scripts for the force constants and sums", "known_error": "In our tests of r²SCAN on magnetic insulators, mostly with a U, the highest optical frequency at Γ, without any longitudinal shift, was typically 1% from the measured one and at worst 35% (17 crystals), and the entropy, which lacks the spins' part, up to 22% too low (4)."}, "notes": ["The force constants are from frozen waves at 8 distinct wavevectors, on a superlattice that is at least 10 Å across.", "The LO–TO splitting is from Born charges and ε∞ found by perturbation theory with PBEsol+U, on the crystal as relaxed in PBEsol+U, with a U of 3.9 eV on Mn, so the longitudinal modes and the highest frequency are less sure than the rest.", "The optical frequencies at Γ are without the shift of the longitudinal modes.", "The sums over the modes are given whether or not the crystal survives to each temperature, and leave out anharmonicity, thermal expansion and the spins' part.", "An instability between the calculated wavevectors could be missed, as could a weak one to a uniform strain.", "The Debye temperature is that of a Debye spectrum with the same mean frequency, and can lie far from the usual one, which rests on the sound waves.", "The dispersion's lines are in the reciprocal axes of the conventional cell, and run from Γ up to the wave that doubles the primitive cell. A point with * is interpolated, which is least sure for the lowest branches, and can make a real mode imaginary. At ζ = 0 the longitudinal modes have their shift for that direction. Only the lowest and the highest modes are listed, and … stands for the rest.", "Wavevectors q are in the reciprocal axes of the conventional cell.", "The remaining notes are on the crystal's structure and ground state.", "In our tests on oxides, the gap in r²SCAN with a U missed measured ones by 0.5 eV on average, and was about as often too wide as too narrow.", "r²SCAN+U can choose the wrong magnetic order, or give one to a crystal that really has none."], "caution": "The crystal's structure or ground state is in some doubt; see the notes after the results.", "structure": {"cell": {"a": 5.415, "b": 12.513, "c": 7.751, "beta": 114.62}, "sites": [["K", "4e", 0.1523, 0.2003, 0.69], ["Mn", "2a", 0, 0, 0], ["Mn", "2d", 0.5, 0, 0.5], ["P", "4e", 0.3712, 0.6075, 0.3141], ["O", "4e", 0.1816, 0.6052, 0.4133], ["O", "4e", 0.3013, 0.5248, 0.1568], ["O", "4e", 0.333, 0.1152, 0.0542], ["F", "4e", 0.1661, 0.5562, 0.7443], ["F", "4e", 0.2931, 0.7186, 0.2071], ["F", "4e", 0.3621, 0.1356, 0.455]], "relaxed_in": "r²SCAN+U (U = 1.7 eV on Mn)", "starting_structure": "a measured one from the Crystallography Open Database"}, "values": {"has_imaginary_modes": false, "highest_frequency_cm-1": 1218, "optical_frequencies_at_gamma_cm-1": [43, 51, 69, 74, 78, 78, 89, 92, 93, 102, 102, 107, 112, 113, 115, 121, 129, 129, 134, 136, 141, 141, 144, 147, 147, 152, 154, 161, 164, 171, 172, 176, 177, 189, 192, 203, 205, 205, 210, 214, 217, 222, 224, 232, 234, 241, 242, 247, 248, 248, 251, 283, 283, 294, 295, 303, 305, 325, 326, 369, 372, 378, 379, 407, 408, 414, 417, 444, 450, 455, 457, 490, 490, 503, 506, 513, 516, 551, 553, 565, 566, 580, 583, 583, 585, 606, 613, 623, 640, 803, 811, 812, 830, 1020, 1029, 1036, 1037, 1082, 1082, 1104, 1105, 1148, 1150, 1155, 1160], "highest_longitudinal_frequency_at_gamma_cm-1": 1207, "frequencies_at_zone_boundary_cm-1": {"q = (0, 1/2, 0)": [28, 28, 34, 34, 52, 52, 73, 73, 84, 84, 91, 91, 101, 101, 111, 111, 113, 113, 129, 129, 133, 133, 141, 141, 143, 143, 148, 148, 158, 158, 162, 162, 171, 171, 181, 181, 190, 190, 203, 203, 208, 208, 215, 215, 224, 224, 232, 232, 242, 242, 248, 248, 250, 250, 283, 283, 296, 296, 304, 304, 326, 326, 372, 372, 378, 378, 411, 411, 416, 416, 446, 446, 458, 458, 491, 491, 505, 505, 514, 514, 553, 553, 566, 566, 582, 582, 584, 584, 617, 617, 640, 640, 811, 811, 830, 830, 1031, 1031, 1043, 1043, 1082, 1082, 1104, 1104, 1151, 1151, 1158, 1158], "q = (0, 0, 1/2)": [54, 54, 62, 62, 67, 67, 81, 81, 90, 90, 97, 97, 104, 104, 107, 107, 114, 114, 118, 118, 127, 127, 137, 137, 141, 141, 149, 149, 152, 152, 160, 160, 168, 168, 183, 183, 195, 195, 200, 200, 201, 201, 226, 226, 229, 229, 232, 232, 235, 235, 243, 243, 276, 276, 283, 283, 284, 284, 296, 296, 349, 349, 365, 365, 385, 385, 392, 392, 430, 430, 450, 450, 455, 455, 497, 497, 502, 502, 515, 515, 562, 562, 571, 571, 577, 577, 600, 600, 605, 605, 628, 628, 804, 804, 821, 821, 1023, 1023, 1027, 1027, 1104, 1104, 1111, 1111, 1152, 1152, 1176, 1176], "q = (1/2, 0, 1/2)": [55, 55, 70, 70, 82, 82, 86, 86, 96, 96, 104, 104, 111, 111, 114, 114, 119, 119, 128, 128, 133, 133, 141, 141, 144, 144, 149, 149, 158, 158, 159, 159, 170, 170, 178, 178, 190, 190, 208, 208, 212, 212, 220, 220, 234, 234, 238, 238, 246, 246, 247, 247, 256, 256, 270, 270, 293, 293, 305, 305, 320, 320, 374, 374, 377, 377, 404, 404, 422, 422, 452, 452, 469, 469, 486, 486, 511, 511, 514, 514, 552, 552, 573, 573, 575, 575, 583, 583, 608, 608, 633, 633, 800, 800, 814, 814, 1019, 1019, 1021, 1021, 1083, 1083, 1130, 1130, 1155, 1155, 1210, 1210], "q = (1/2, 1/2, 1/2)": [56, 56, 70, 70, 83, 83, 84, 84, 97, 97, 104, 104, 109, 109, 116, 116, 119, 119, 128, 128, 136, 136, 139, 139, 143, 143, 150, 150, 158, 158, 159, 159, 171, 171, 176, 176, 190, 190, 209, 209, 210, 210, 220, 220, 234, 234, 239, 239, 245, 245, 247, 247, 256, 256, 270, 270, 293, 293, 305, 305, 319, 319, 374, 374, 377, 377, 404, 404, 423, 423, 452, 452, 468, 468, 486, 486, 511, 511, 513, 513, 552, 552, 573, 573, 579, 579, 579, 579, 608, 608, 633, 633, 800, 800, 814, 814, 1019, 1019, 1022, 1022, 1083, 1083, 1130, 1130, 1155, 1155, 1210, 1210], "q = (0, 1/2, 1/2)": [60, 60, 61, 61, 67, 67, 73, 73, 92, 92, 97, 97, 104, 104, 107, 107, 115, 115, 116, 116, 129, 129, 137, 137, 145, 145, 146, 146, 152, 152, 160, 160, 167, 167, 184, 184, 195, 195, 200, 200, 202, 202, 226, 226, 230, 230, 231, 231, 235, 235, 243, 243, 276, 276, 283, 283, 283, 283, 296, 296, 349, 349, 365, 365, 385, 385, 392, 392, 430, 430, 451, 451, 455, 455, 496, 496, 501, 501, 514, 514, 564, 564, 568, 568, 577, 577, 600, 600, 611, 611, 627, 627, 804, 804, 821, 821, 1023, 1023, 1027, 1027, 1105, 1105, 1111, 1111, 1153, 1153, 1173, 1173], "q = (1/2, 1/2, 0)": [60, 60, 70, 70, 77, 77, 87, 87, 95, 95, 105, 105, 112, 112, 113, 113, 124, 124, 128, 128, 133, 133, 137, 137, 146, 146, 148, 148, 153, 153, 170, 170, 172, 172, 177, 177, 188, 188, 201, 201, 215, 215, 222, 222, 227, 227, 229, 229, 247, 247, 251, 251, 272, 272, 274, 274, 284, 284, 315, 315, 342, 342, 362, 362, 375, 375, 389, 389, 424, 424, 441, 441, 472, 472, 492, 492, 506, 506, 513, 513, 551, 551, 563, 563, 586, 586, 598, 598, 604, 604, 629, 629, 802, 802, 814, 814, 1017, 1017, 1024, 1024, 1095, 1095, 1104, 1104, 1157, 1157, 1209, 1209], "q = (1/2, 0, 0)": [62, 66, 67, 70, 73, 75, 88, 89, 91, 94, 104, 107, 110, 110, 116, 123, 124, 126, 127, 130, 131, 133, 134, 135, 139, 144, 149, 153, 153, 154, 168, 171, 173, 174, 175, 178, 186, 189, 199, 204, 214, 217, 221, 222, 225, 227, 228, 231, 247, 247, 248, 253, 271, 272, 273, 276, 284, 285, 312, 318, 339, 346, 359, 364, 374, 375, 388, 390, 424, 424, 439, 444, 471, 473, 492, 492, 503, 507, 514, 515, 550, 553, 562, 566, 584, 587, 595, 602, 603, 604, 623, 635, 801, 802, 811, 817, 1015, 1020, 1022, 1025, 1094, 1098, 1103, 1104, 1155, 1160, 1201, 1216]}, "dispersion_cm-1": {"(ζ, 0, 0)": {"ζ = 0": [0, 0, 0, 43, 51, 69, 74, 78, 79, 89, 93, 95, 102, 105, 107, 112, 115, "…", 1105, 1148, 1155, 1160, 1207], "ζ = 1/4*": [43, 53, 61, 68, 72, 78, 84, 86, 88, 92, 93, 99, 105, 105, 108, "…", 1107, 1156, 1158, 1180, 1213], "ζ = 1/2": [62, 66, 67, 70, 73, 75, 88, 89, 91, 94, 104, 107, 110, 111, 116, "…", 1104, 1155, 1160, 1201, 1216]}, "(0, ζ, 0)": {"ζ = 0": [0, 0, 0, 43, 51, 69, 74, 78, 78, 89, 92, 93, 102, 102, 107, 112, 113, "…", 1105, 1150, 1151, 1155, 1160], "ζ = 1/4*": [14, 18, 27, 38, 46, 68, 72, 75, 79, 89, 90, 93, 101, 102, 109, "…", 1105, 1151, 1151, 1156, 1160], "ζ = 1/2": [28, 28, 34, 34, 52, 52, 73, 73, 84, 84, 91, 91, 101, 101, 111, 111, 113, 113, 129, 129, 133, 133, 141, 141, 143, 143, 148, 148, 158, 158, "…", 1043, 1043, 1082, 1082, 1104, 1104, 1151, 1151, 1158, 1158]}, "(0, 0, ζ)": {"ζ = 0": [0, 0, 0, 43, 51, 69, 74, 78, 79, 89, 92, 93, 102, 107, 107, 112, 114, "…", 1112, 1148, 1155, 1160, 1181], "ζ = 1/4*": [28, 34, 57, 62, 69, 70, 74, 75, 84, 89, 90, 92, 98, 103, 104, "…", 1112, 1148, 1155, 1166, 1180], "ζ = 1/2": [54, 54, 62, 62, 67, 67, 81, 81, 90, 90, 97, 97, 104, 104, 107, 107, 114, 114, 118, 118, 127, 127, 137, 137, 141, 141, 149, 149, 152, 152, "…", 1027, 1027, 1104, 1104, 1111, 1111, 1152, 1152, 1176, 1176]}}, "density_of_states": {"bin_width_cm-1": 100, "percent_of_modes": [10, 25, 18, 8, 8, 11, 4, 0, 4, 0, 5, 5, 1]}, "mean_frequency_cm-1": 392, "mean_frequency_by_element_cm-1": {"K": 120, "Mn": 290, "P": 640, "O": 513, "F": 312}, "debye_temperature_of_the_mean_frequency_K": 751, "widest_gap_cm-1": 185, "branch_groups": [{"branches": 70, "range_cm-1": [0, 431], "kinetic_energy_percent": {"F": 38, "O": 25, "K": 17, "Mn": 14}}, {"branches": 4, "range_cm-1": [439, 473], "kinetic_energy_percent": {"O": 55, "F": 35}}, {"branches": 6, "range_cm-1": [486, 517], "kinetic_energy_percent": {"F": 44, "O": 42, "P": 13}}, {"branches": 12, "range_cm-1": [548, 644], "kinetic_energy_percent": {"O": 44, "F": 25, "Mn": 18, "P": 13}}, {"branches": 4, "range_cm-1": [800, 830], "kinetic_energy_percent": {"F": 54, "P": 39}}, {"branches": 4, "range_cm-1": [1015, 1043], "kinetic_energy_percent": {"O": 88, "P": 12}}, {"branches": 8, "range_cm-1": [1081, 1218], "kinetic_energy_percent": {"O": 58, "P": 42}}], "zero_point_energy_meV_per_atom": 72.8, "vibrational_free_energy_meV_per_atom": {"50 K": 73, "100 K": 71, "200 K": 60, "298 K": 41, "600 K": -50, "1000 K": -226}, "vibrational_entropy_J_per_K_mol_atoms": {"50 K": 1.8, "100 K": 6.2, "200 K": 14.7, "298 K": 21.4, "600 K": 35.9, "1000 K": 47.8}, "isochoric_heat_capacity_J_per_K_mol_atoms": {"50 K": 3.9, "100 K": 9.2, "200 K": 15.2, "298 K": 18.4, "600 K": 22.5, "1000 K": 23.9}, "isochoric_specific_heat_at_298_K_J_per_g_K": 0.721, "mean_on_site_force_constant_N_per_m": {"K": 38, "Mn": 377, "P": 1036, "O": 364, "F": 152}, "rms_displacement_along_one_axis_at_298_K_Å": {"K": 0.134, "Mn": 0.088, "P": 0.087, "O": 0.114, "F": 0.123}, "rms_displacement_along_one_axis_at_0_K_Å": {"K": 0.063, "Mn": 0.042, "P": 0.043, "O": 0.062, "F": 0.066}, "rms_displacement_by_axis_at_298_K_Å": {"K": {"a": 0.138, "b": 0.128, "c": 0.121}, "Mn": {"a": 0.087, "b": 0.097, "c": 0.077}, "P": {"a": 0.082, "b": 0.093, "c": 0.082}, "O": {"a": 0.101, "b": 0.122, "c": 0.108}, "F": {"a": 0.132, "b": 0.117, "c": 0.118}}}, "ground_state": {"method": "r²SCAN+U", "program": "dft", "energy_above_hull_meV_per_atom": 0, "magnetic_order": "ferromagnetic", "kind_of_order_is_decided_in_this_method": false}, "notes_on_the_results": {"notes": ["The zone's boundary is listed only where a wave doubles the cell. The softest mode there has 26% of its kinetic energy on Mn, 25% on F, 22% on O, 13% on P and 13% on K.", "The forces are those of its calculated ferromagnetic order at 0 K.", "The remaining notes are on the crystal's structure and ground state.", "The magnetic order is undecided, since the lowest states are too close to rank with confidence."]}, "run_times": {"this_property": ["r²SCAN+U single point, 254 runs (spin-polarised): from 48 s (36 atoms, 64 k-points) to 6.3 min (72 atoms, 32 k-points) on 16 vCPUs, summing to 12 h.", "PBEsol+U single point, 2 runs (36 atoms, 24 k-points, spin-polarised): 52 to 55 s each on 4 vCPUs (Intel Xeon).", "PBEsol+U single point (36 atoms, 80 k-points, spin-polarised): 35 s on 16 vCPUs (Intel Xeon).", "PBEsol+U search for the lowest filling of the orbitals (36 atoms, 6 k-points, spin-polarised, light settings): 47 s on 4 vCPUs (Intel Xeon).", "PBEsol+U relaxation (36 atoms, 24 k-points, spin-polarised, 7 steps): 32 s on 16 vCPUs (Intel Xeon).", "PBEsol+U single point with band energies, 2 runs (36 atoms, 80 k-points, spin-polarised): 63 s (bands at 15 k-points) and 96 s (bands at 68 k-points) on 16 vCPUs (Intel Xeon).", "PBEsol+U DFPT permittivity and Born charges with their ground state (36 atoms, 40 k-points, further k-points of its own for the field's response, spin-polarised): 2.5 min on 16 vCPUs (Intel Xeon).", "phonopy, phonon spectrum and thermal properties from given force constants (36 atoms): 12 s on 4 vCPUs (AMD EPYC).", "phonopy, phonon density of states from given force constants (36 atoms): 5 s on 4 vCPUs (AMD EPYC).", "phonopy, phonon dispersion from given force constants (36 atoms): 3 s on 4 vCPUs (AMD EPYC).", "Together these used 191 vCPU-hours."]}}